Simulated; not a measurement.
{"formula": "Cr2PdAu8", "space_group": "Immm", "property": "relaxed structure and formation energy", "method": {"name": "r²SCAN", "program": "dft", "known_error": "On magnetic metals in our tests, it missed measured formation enthalpies by 0.08 eV per atom and volumes by 2% on average. Its competing phases and elements may have used any of our builds. Put on one zero, their energies agreed within 0.13 meV per atom in nine of ten, but about one magnetic run in fifty ended in another state."}, "notes": ["A learned potential took the relaxation's first steps, and DFT finished it. No distortion of lower symmetry was looked for, except any that an order of spins or orbitals brings, so the crystal may be unstable against one.", "The values with spin–orbit coupling rest on a further run, with no atom moved and the spins started along c. All the others leave it out.", "The hull is built from a list of measured and predicted phases of these elements, in the same method. Most of those were relaxed by a learned potential and then loosely by DFT, which in a few left the potential's cell as it was.", "In our tests the cohesive energies of 22 transition metals missed by 0.4 eV per atom on average, and a compound carries its elements' errors in proportion.", "The states at the Fermi level are averaged over about 0.1 eV.", "A label such as Au1 counts that element's sites, in the structure's order.", "The formation energy is relative to antiferromagnetic bcc Cr, fcc Pd (ferromagnetic in r²SCAN, unlike the real metal; the moments lower that metal by about 10 meV per Pd atom) and fcc Au.", "Our list of phases has no other structure of this formula, so none was compared.", "r²SCAN puts the magnetic metals Cr, Fe and Co too low in energy beside many of their compounds, so one that has been made can seem unstable, most of all where that element is among its competing phases. In our tests, the formation energies of CoSb, Co₂P, Zr₂Co, HfCo₂, FeGe, FeSi and Cr₃Si lay about 0.1 to 0.2 eV per atom above measured ones, but those of Pt's alloys with Cr or Fe (CrPt₃, FePt, FePt₃ and Fe₃Pt) lay about as far below.", "r²SCAN can give a metal moments that are too large, or that the real one lacks, and can choose the wrong order."], "structure": {"cell": {"a": 4.436, "b": 6.9, "c": 12.548}, "sites": [["Cr", "4i", 0, 0, 0.3069], ["Pd", "2a", 0, 0, 0], ["Au", "4h", 0, 0.2063, 0.5], ["Au", "4j", 0.5, 0, 0.1585], ["Au", "8l", 0, 0.2851, 0.1486]], "relaxed_in": "r²SCAN", "before_relaxation": {"source": "a calculated one from the Alexandria database", "space_group": "Immm", "cell": {"a": 4.454, "b": 6.934, "c": 12.756}, "sites": [["Cr", "4i", 0, 0, 0.308], ["Pd", "2a", 0, 0, 0], ["Au", "4h", 0, 0.2052, 0.5], ["Au", "4j", 0.5, 0, 0.1582], ["Au", "8l", 0, 0.2833, 0.1509]]}}, "values": {"formation_energy_eV_per_atom": -0.024, "energy_above_hull_meV_per_atom": 73, "cohesive_energy_eV_per_atom": 3.52, "band_gap_eV": 0.0, "states_at_fermi_level_per_eV_per_atom": 0.29, "unenhanced_sommerfeld_coefficient_mJ_per_K2_per_mol_of_atoms": 0.69, "density_g_per_cm3": 15.44, "volume_Å3_per_atom": 17.46, "magnetic_order": "antiferromagnetic", "kind_of_order_is_decided_in_this_method": true, "net_moment_μB_per_formula_unit": 0.0, "formation_energy_with_spin_orbit_eV_per_atom": -0.027, "band_gap_with_spin_orbit_eV": 0.0, "states_at_fermi_level_with_spin_orbit_per_eV_per_atom": 0.32, "dimensions_of_bonding": 3, "is_polar": false, "nearest_neighbours_Å": {"Pd–Au": 2.71, "Cr–Au": 2.73, "Au–Au": 2.84}, "neighbours": {"Cr": "10 Au at 2.73 to 2.90 Å", "Pd": "12 Au (4 at 2.71, 4 at 2.98 and 4 at 3.00 Å) [cuboctahedron]", "Au1": "2 Cr at 2.81 Å, 7 Au (2 at 2.84, 1 at 2.85 and 4 at 2.90 Å) and 2 Pd at 3.00 Å", "Au2": "8 Au (4 at 2.84 and 4 at 2.97 Å), 2 Cr at 2.90 Å and 2 Pd at 2.98 Å [distorted cuboctahedron]", "Au3": "1 Pd at 2.71 Å, 3 Cr (2 at 2.73 and 1 at 2.80 Å) and 6 Au (1 at 2.84, 2 at 2.90 and 3 at 2.97 Å)"}, "shortest_distances_of_other_pairs_Å": {"Cr–Pd": 3.85}, "lowest_mixture_of_other_formulas": [{"formula": "CrAu4", "space_group": "I4/m", "share_of_atoms": 0.505, "formation_energy_eV_per_atom": -0.08, "structure_is_from": "the Materials Project"}, {"formula": "Pd3Au8", "space_group": "C2/m", "share_of_atoms": 0.333, "formation_energy_eV_per_atom": -0.099, "structure_is_from": "Alexandria"}, {"formula": "CrAu", "space_group": "P4/mmm", "share_of_atoms": 0.162, "formation_energy_eV_per_atom": -0.147, "structure_is_by_analogy": true}], "energy_above_that_mixture_meV_per_atom": 73}, "run_times": {"relaxation_and_ground_state": ["The learned potential PET-OMat, first guess at the structure, which DFT may not use (11 atoms): 7 s on 4 vCPUs (AMD EPYC).", "r²SCAN single point, 3 runs (11 atoms, spin-polarised): from 18 s (48 k-points) to 56 s (240 k-points, light settings) on 4 vCPUs (Intel Xeon), summing to 1.9 min.", "r²SCAN single point, 13 runs (spin-polarised): from 15 s (11 atoms, 324 k-points, light settings) to 1.9 min (22 atoms, 240 k-points) on 16 vCPUs, summing to 8.7 min.", "r²SCAN relaxation, 4 runs (spin-polarised): from 10 s (11 atoms, 192 k-points, 6 steps) to 2.1 min (22 atoms, 240 k-points, 5 steps) on 16 vCPUs, summing to 3.8 min.", "r²SCAN single point with band energies (22 atoms, 240 k-points, bands at 130 k-points, spin-polarised): 2.2 min on 16 vCPUs (Intel Xeon).", "r²SCAN single point with density of states (22 atoms, 64 k-points, 512-point k-mesh for the density of states, spin-polarised): 59 s on 16 vCPUs (Intel Xeon).", "r²SCAN+SOC single point with density of states (22 atoms, 64 k-points, 512-point k-mesh for the density of states): 4.8 min on 16 vCPUs (Intel Xeon).", "Together these used 5.6 vCPU-hours."]}}